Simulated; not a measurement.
{"formula": "C6H8N2O2S", "space_group": "P-1", "property": "electric field gradients and quadrupole couplings", "method": {"name": "r²SCAN+rVV10", "program": "dft", "known_error": "In our tests on 74 crystals, 83 quadrupole couplings of various elements lay typically 10% from the measured ones, and within 25% four times in five, though small ones can be far off."}, "notes": ["The gradients are for atoms at rest. Vzz is the tensor's principal value of largest size. A coupling is the size of eQVzz/h, for the isotope's tabulated quadrupole moment Q (Stone, IAEA, INDC(NDS)-0833, 2021). A site's number counts its element's sites in the structure's order.", "Our tests had no ²H, and no ¹⁴N in a molecule. Where water or a CH₃, NH₃ or NH₄ group turns, a measured coupling is an average, and can be far smaller.", "The remaining notes are on the crystal's structure and ground state.", "In a crystal of molecules, the gap in r²SCAN+rVV10 was typically 35 to 45% narrower than by G₀W₀ in our tests."], "caution": "Some of these results are doubtful; see the notes after them.", "structure": {"cell": {"a": 6.632, "b": 7.018, "c": 7.996, "alpha": 90.39, "beta": 91.64, "gamma": 104.3}, "sites": [["C", "2i", 0.0288, 0.2695, 0.4343], ["C", "2i", 0.1509, 0.3645, 0.1657], ["C", "2i", 0.2117, 0.2348, 0.0327], ["C", "2i", 0.2202, 0.8126, 0.8154], ["C", "2i", 0.3211, 0.4251, 0.2976], ["C", "2i", 0.3848, 0.9589, 0.7291], ["H", "2i", 0.0975, 0.2063, 0.9293], ["H", "2i", 0.1201, 0.497, 0.1102], ["H", "2i", 0.2253, 0.0958, 0.0863], ["H", "2i", 0.3187, 0.3945, 0.5597], ["H", "2i", 0.3188, 0.0627, 0.6589], ["H", "2i", 0.3619, 0.3117, 0.9848], ["H", "2i", 0.4622, 0.886, 0.6389], ["H", "2i", 0.4971, 0.0352, 0.8244], ["O", "2i", 0.2411, 0.7625, 0.959], ["O", "2i", 0.5014, 0.5135, 0.276], ["N", "2i", 0.0264, 0.7359, 0.7335], ["N", "2i", 0.2384, 0.3584, 0.4468], ["S", "2i", 0.1125, 0.8019, 0.4007]], "relaxed_in": "r²SCAN+rVV10", "starting_structure": "a measured one from the Crystallography Open Database"}, "values": {"sites": {"C1": {"Vzz_1e21_V_per_m2": -2.45, "asymmetry": 1.0}, "C2": {"Vzz_1e21_V_per_m2": 3.46, "asymmetry": 0.31}, "C3": {"Vzz_1e21_V_per_m2": 1.71, "asymmetry": 0.23}, "C4": {"Vzz_1e21_V_per_m2": 3.68, "asymmetry": 0.97}, "C5": {"Vzz_1e21_V_per_m2": 3.89, "asymmetry": 0.62}, "C6": {"Vzz_1e21_V_per_m2": 1.21, "asymmetry": 0.71}, "H1": {"Vzz_1e21_V_per_m2": 2.77, "asymmetry": 0.04, "isotope": "2H", "quadrupole_coupling_size_MHz": 0.191, "highest_NQR_line_MHz": 0.145}, "H2": {"Vzz_1e21_V_per_m2": 2.54, "asymmetry": 0.04, "isotope": "2H", "quadrupole_coupling_size_MHz": 0.176, "highest_NQR_line_MHz": 0.133}, "H3": {"Vzz_1e21_V_per_m2": 2.77, "asymmetry": 0.04, "isotope": "2H", "quadrupole_coupling_size_MHz": 0.192, "highest_NQR_line_MHz": 0.146}, "H4": {"Vzz_1e21_V_per_m2": 2.63, "asymmetry": 0.17, "isotope": "2H", "quadrupole_coupling_size_MHz": 0.182, "highest_NQR_line_MHz": 0.144}, "H5": {"Vzz_1e21_V_per_m2": 2.82, "asymmetry": 0.04, "isotope": "2H", "quadrupole_coupling_size_MHz": 0.195, "highest_NQR_line_MHz": 0.148}, "H6": {"Vzz_1e21_V_per_m2": 2.73, "asymmetry": 0.05, "isotope": "2H", "quadrupole_coupling_size_MHz": 0.189, "highest_NQR_line_MHz": 0.144}, "H7": {"Vzz_1e21_V_per_m2": 2.82, "asymmetry": 0.03, "isotope": "2H", "quadrupole_coupling_size_MHz": 0.195, "highest_NQR_line_MHz": 0.147}, "H8": {"Vzz_1e21_V_per_m2": 2.72, "asymmetry": 0.03, "isotope": "2H", "quadrupole_coupling_size_MHz": 0.188, "highest_NQR_line_MHz": 0.142}, "O1": {"Vzz_1e21_V_per_m2": -16.5, "asymmetry": 0.1, "isotope": "17O", "quadrupole_coupling_size_MHz": 10.2, "highest_NQR_line_MHz": 3.07}, "O2": {"Vzz_1e21_V_per_m2": -14.2, "asymmetry": 0.24, "isotope": "17O", "quadrupole_coupling_size_MHz": 8.79, "highest_NQR_line_MHz": 2.61}, "N1": {"Vzz_1e21_V_per_m2": -7.36, "asymmetry": 0.13, "Vzz_axis": "at 89° to its shortest bond (to C)", "isotope": "14N", "quadrupole_coupling_size_MHz": 3.64, "highest_NQR_line_MHz": 2.85}, "N2": {"Vzz_1e21_V_per_m2": -5.25, "asymmetry": 0.53, "Vzz_axis": "at 86° to the line to its nearest atom, an H", "isotope": "14N", "quadrupole_coupling_size_MHz": 2.59, "highest_NQR_line_MHz": 2.29}, "S": {"Vzz_1e21_V_per_m2": -21.0, "asymmetry": 0.86, "isotope": "33S", "quadrupole_coupling_size_MHz": 35.3, "highest_NQR_line_MHz": 19.7}}}, "ground_state": {"method": "r²SCAN+rVV10", "program": "dft", "energy_above_hull_meV_per_atom": 165, "magnetic_order": "none"}, "notes_on_the_results": {"notes": ["By Löwdin's projections, N1's p orbital along the axis of Vzz holds 1.53 electrons, and the two across it 1.19 each on average; N2's p orbital along the axis of Vzz holds 1.52 electrons, and the two across it 1.25 each on average. These counts move charge from anions to cations, so they compare only between sites with like neighbours, and to about 0.03 electron. In our tests such counts followed large changes of a gradient, but not always those of about 10%.", "Where the asymmetry is near 1, Vzz's sign and axis say little.", "The remaining notes are on the crystal's structure and ground state.", "Its volume ends 7% smaller than in the measured structure from which it began. The calculation leaves out thermal and zero-point expansion."]}, "run_times": {"this_property": ["r²SCAN+rVV10 single point with electric field gradients (38 atoms, 120 k-points): 24 s on 16 vCPUs (Intel Xeon).", "r²SCAN+rVV10 single point (38 atoms, 120 k-points): 41 s on 16 vCPUs (Intel Xeon).", "Together these used 17 vCPU-minutes."]}}